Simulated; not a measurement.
{"formula": "YAlO3", "space_group": "Pnma", "property": "lattice thermal conductivity", "of": {"temperature_K": 300}, "method": {"name": "the phonons' Boltzmann equation with three-phonon, four-phonon and isotope scattering, and wave-like tunnelling between branches, on forces from r²SCAN", "program": "The DFT code, phono3py 4.13 and FourPhonon 1.3, with our own scripts for the force constants", "known_error": "In our test of r²SCAN near 300 K on 44 crystals that are bonded in three dimensions, it lay typically 13% above single crystals' measured values and 50% above polycrystals', and one in ten was off by a factor of 2."}, "notes": ["The crystal is taken as perfectly ordered, and any mixing of its elements on one kind of site, as in a solid solution, would usually lower the conductivity, and greatly if their masses differ widely.", "The conductivity is a mean over directions, for the perfect lattice as it is at 0 K, whether or not that survives to this temperature.", "The force constants were fitted to the forces in 70 randomly displaced supercells, with Born charges found by perturbation theory with r²SCAN.", "The strongest bonds set the cubic forces' share, which says little of a loosely held atom.", "The carriers' medians are weighted by the heat that each mode carries, and that of the free path needn't be the product of the other two. These medians follow whichever modes still carry the heat, so more scattering can raise them.", "Branches are counted from the lowest at each wavevector.", "The phonons' mesh has 315 wavevectors, and a listed mode's share of the heat is that of all its equivalent wavevectors together. The modes nearest Γ also stand for the longer waves that the mesh misses, so their shares, and those of the lowest frequencies, depend on the mesh.", "Tunnelling between branches is in the conductivity, and is left out of the shares of the heat and of the medians. Tunnelling isn't calculated again for any figure in grains, with one isotope or without four-phonon scattering.", "The grains' walls are taken to scatter every phonon.", "Wavevectors q are in the reciprocal axes of the conventional cell.", "The remaining notes are on the crystal's structure and ground state.", "The gap in r²SCAN is typically 20 to 30% too narrow, by our tests."], "values": {"conductivity_W_per_m_K": 11, "conductivity_by_axis_W_per_m_K": {"a": 9.8, "b": 12, "c": 12}, "isotopically_pure_conductivity_W_per_m_K": 11, "conductivity_in_100_nm_grains_W_per_m_K": 6.5, "lattice_thermal_diffusivity_mm2_per_s": 3.9, "isochoric_heat_capacity_MJ_per_m3_K": 2.94, "heat_carriers": {"median_free_path_nm": 81, "median_speed_km_per_s": 4.2, "median_lifetime_ps": 14, "percent_of_heat_capacity_that_carries_half_the_heat": 0.44}, "frequency_below_which_heat_is_carried_cm-1": {"50%": 84, "90%": 333}, "percent_of_heat_by_frequency_cm-1": {"0 to 50": 17, "50 to 100": 49, "100 to 150": 16, "150 to 200": 4, "200 to 250": 1, "250 to 300": 2, "300 to 350": 3, "350 to 400": 2, "400 to 450": 1, "450 to 500": 2, "over 500": 4}, "percent_of_heat_by_branch": {"1": 22, "2": 31, "3": 26, "4": 1, "5": 2, "6": 1, "7 to 60": 18}, "modes_that_carry_the_most_heat": [{"branch": 3, "at": "q = (0, 0, 1/9)", "equivalent_wavevectors": 2, "frequency_cm-1": 60, "speed_km_per_s": 8.1, "lifetime_ps": 61, "percent_of_heat": 7.0}, {"branch": 2, "at": "q = (1/7, 0, 0)", "equivalent_wavevectors": 2, "frequency_cm-1": 50, "speed_km_per_s": 5.4, "lifetime_ps": 58, "percent_of_heat": 4.0}, {"branch": 3, "at": "q = (0, 1/5, 1/9)", "equivalent_wavevectors": 4, "frequency_cm-1": 96, "speed_km_per_s": 7.6, "lifetime_ps": 15, "percent_of_heat": 3.2}, {"branch": 2, "at": "q = (1/7, 0, 1/9)", "equivalent_wavevectors": 4, "frequency_cm-1": 61, "speed_km_per_s": 5.0, "lifetime_ps": 33, "percent_of_heat": 3.1}, {"branch": 3, "at": "q = (0, 1/5, 0)", "equivalent_wavevectors": 2, "frequency_cm-1": 72, "speed_km_per_s": 7.7, "lifetime_ps": 21, "percent_of_heat": 3.1}, {"branch": 2, "at": "q = (0, 1/5, 0)", "equivalent_wavevectors": 2, "frequency_cm-1": 50, "speed_km_per_s": 5.3, "lifetime_ps": 44, "percent_of_heat": 3.0}, {"branch": 2, "at": "q = (1/7, 1/5, 1/9)", "equivalent_wavevectors": 8, "frequency_cm-1": 68, "speed_km_per_s": 4.2, "lifetime_ps": 24, "percent_of_heat": 2.9}, {"branch": 2, "at": "q = (0, 0, 1/9)", "equivalent_wavevectors": 2, "frequency_cm-1": 37, "speed_km_per_s": 5.1, "lifetime_ps": 63, "percent_of_heat": 2.9}], "heat_capacity_weighted_anharmonic_linewidth_percent_of_frequency": 1.5, "cubic_forces_at_classical_thermal_displacements_percent_of_harmonic": 12, "four_phonon_percent_of_heat_carrying_phonons_scattering": 3, "tunnelling_percent_of_conductivity": 5}, "measured": ["Measured: thermal conductivity 11 W/(m K) (orthorhombic).", "Measured: thermal conductivity 11 W/(m K) (orthorhombic, single crystal, 300 K, undoped)."], "structure": {"cell": {"a": 5.326, "b": 7.378, "c": 5.18}, "sites": [["Y", "4c", 0.0528, 0.25, 0.4879], ["Al", "4a", 0, 0, 0], ["O", "4c", 0.4783, 0.25, 0.584], ["O", "8d", 0.2066, 0.5443, 0.7063]], "relaxed_in": "r²SCAN", "starting_structure": "a calculated one from the Materials Project"}, "ground_state": {"method": "r²SCAN", "program": "dft", "energy_above_hull_meV_per_atom": 0, "magnetic_order": "none"}, "notes_on_the_results": {"notes": ["The conductivity would be 3% higher without four-phonon scattering, and unchanged in the relaxation-time approximation.", "Our own correction for the longest sound waves, which phono3py's mesh samples poorly, gives 19% of the conductivity.", "A separate calculation of its harmonic spectrum, by frozen waves, found no imaginary mode at its own wavevectors."]}, "run_times": {"this_property": ["Drawing of randomly displaced supercells: 3 s on 4 vCPUs (AMD EPYC).", "r²SCAN single point, 70 runs: from 5 s (60 atoms, 2×2×2 k-mesh) to 36 s (100 atoms, 2×2×2 k-mesh) on 16 vCPUs, summing to 24 min.", "r²SCAN single point, 4 runs (60 atoms, 6 k-points): 24 to 30 s each on 4 vCPUs (AMD EPYC), summing to 1.8 min.", "r²SCAN DFPT permittivity and Born charges with their ground state (20 atoms, 54 k-points): 74 s on 16 vCPUs (Intel Xeon).", "phono3py and FourPhonon, phonon Boltzmann transport with three-phonon scattering and randomly sampled four-phonon processes, after a fit of force constants to given forces (20 atoms, 315 three-phonon q-points): 3.8 min on 16 vCPUs (AMD EPYC).", "Together these used 7.8 vCPU-hours."]}}